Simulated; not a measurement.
{"formula": "HfFe4Al8", "space_group": "I4/mmm", "property": "surface energy and work function", "of": {"face": "(1 0 0)", "terminations": ["HfAl4, with Al at 1.39 Å beneath it as cut", "Al, with Al at 0.46 Å and 4 Fe at 0.76 Å beneath it as cut"]}, "method": {"name": "r²SCAN on a slab", "program": "dft", "known_error": "In our r²SCAN tests on four faces of Fe and Ni, work functions were 0.25 to 1.0 eV too low, and Fe's mean surface energy matched measurement; other magnets' are untested."}, "notes": ["The slab was started in the crystal's magnetic order, and no other was tried at the face.", "The surface stress is rough: in our test on one face of a metal, it went from 0.8 to 1.9 N/m with the mesh and the thickness.", "The moments are sizes, for each element's outermost atoms, however deep those lie. Each is within a sphere whose radius is about 0.4 of its atom's shortest bond, so a change in that bond at the face changes the value by that alone.", "The cut breaks 26.0 Al–Al (2.61 to 3.15 Å), 18.9 Fe–Al (2.49 to 2.59 Å), 9.4 Hf–Fe (3.27 Å) and 7.1 Hf–Al (2.90 to 3.08 Å) bonds per nm², for the two new faces together.", "The slab's two sides differ, so its energy and stress are their means, and any pair of numbers is in the order of the terminations.", "The slab is bare and stoichiometric. A learned potential (PET-OMat) chose its cut and starting positions, from which r²SCAN relaxed it, with its middle held. A reconstruction may have been missed, and no other thickness was tried.", "The values leave out spin–orbit coupling.", "The remaining notes are on the crystal's structure and ground state.", "r²SCAN can give a metal moments that are too large, or that the real one lacks, and can choose the wrong order."], "structure": {"cell": {"a": 8.576, "c": 4.941}, "sites": [["Hf", "2a", 0, 0, 0], ["Fe", "8f", 0.25, 0.25, 0.25], ["Al", "8i", 0.3382, 0, 0], ["Al", "8j", 0.2847, 0.5, 0]], "relaxed_in": "r²SCAN", "starting_structure": "a calculated one from the Materials Project", "slab": {"atoms": 39, "thickness_A": 12.9, "surface_cell": {"a": 4.94, "b": 8.58, "gamma": 90.0}}}, "values": {"mean_surface_energy_J_per_m2": 1.76, "work_function_eV": [4.48, 4.39], "mean_tensile_surface_stress_averaged_over_directions_N_per_m": 1.7, "outer_atoms_move_out_from_slab_middle_A": [{"Hf": -0.27, "Al": 0.06}, {"Al": 0.05}], "moment_within_spheres_of_topmost_atoms_μB": [{"Fe": 1.93}, {"Fe": 2.27}], "their_moment_within_spheres_in_the_crystal_μB": [{"Fe": 1.84}, {"Fe": 1.84}]}, "ground_state": {"method": "r²SCAN", "program": "dft", "energy_above_hull_meV_per_atom": 0, "magnetic_order": "ferromagnetic"}, "run_times": {"this_property": ["The learned potential PET-OMat, first guess at the structure, which DFT may not use (13 atoms): 9 s on 4 vCPUs (Intel Xeon).", "The learned potential PET-OMat, screening and relaxations of candidate slabs, 3 runs (at most 96 atoms): from 72 s (1 face) to 4.7 min (12 faces) on 16 vCPUs (AMD EPYC), summing to 7.2 min.", "r²SCAN relaxation in a fixed cell (39 atoms, 40 k-points, spin-polarised, cell with vacuum, 5 steps): 6 s on one H100 GPU.", "r²SCAN relaxation in a fixed cell, 4 runs (spin-polarised, cell with vacuum): from 55 s (26 atoms, 64 k-points, 5 steps) to 2.1 min (52 atoms, 24 k-points, 5 steps) on 16 vCPUs (AMD EPYC), summing to 7.0 min.", "r²SCAN single point, 6 runs (spin-polarised): from 65 s (26 atoms, 605 k-points) to 2.4 min (39 atoms, 81 k-points, cell with vacuum) on 16 vCPUs, summing to 11 min.", "r²SCAN single point, 3 runs (spin-polarised): from 73 s (13 atoms, 11×11×11 k-mesh) to 2.4 min (26 atoms, 121 k-points, cell with vacuum) on 4 vCPUs, summing to 5.0 min.", "Together these used 7.0 vCPU-hours and 6 s of an H100.", "These runs were for 5 cuts of its faces together."]}}